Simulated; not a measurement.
{"material": "amorphous SiO₂/largely crystalline HfO₂ with an oxide layer of 50% W and 50% Zr, at 10.9×10¹⁴ cations/cm²", "family": "thinner and thicker dipole layers between amorphous silica and largely crystalline hafnia", "design": {"dopant": "Zr", "codopant": "W", "share": 50, "cations": 12}, "added_cations_1e14_per_cm2": {"W": 5.44, "Zr": 5.44}, "method": "Learned potentials made this structure. NEP89 quenched the two films, and PET-MAD relaxed them, and then, with every mass set to 25 u, melted the middle of the stack at 5000 K, held it at 3200 K for 4.5 ps, cooled it to 1400 K in 9 ps and then to 100 K, and relaxed it. r²SCAN at 500 eV (PAW, Γ point, dipole correction) then relaxed it for up to 12 steps, towards 0.12 eV/Å. Atoms tagged 0 stayed where the potentials put them, and those tagged 2 moved as one body. The undoped stacks' and crystalline oxides' values were calculated beforehand in the DFT code, with the same PAW files. A threshold shift is the vacuum step of a blank, which is the same stack with a layer of HfO₂, less this stack's. The blank's layer has as many cations as this one. What HSE06 adds to the blank is taken from a blank with eight. No cell was tested for whether bonds still join the silica to the hafnia.", "check_against_measurements": "At this dose the method failed its check. With La, Al and Y, mean shifts from the blank were 0.37 V off, where predicting no shift gives 0.29, though the three came out in the measured order. From the stack with no layer, which wasn't the check's zero, they were 0.20 V off. The measured values were interpolated or scaled from other doses, and the other elements and quantities are unchecked at this one. No measured shift was compared for W. No measured shift was compared for Zr.", "limits": "There is no silicon channel, gate metal or fixed charge, and the layer was put at the interface by hand. The potentials have no explicit long-range electrostatics. PET-MAD's energies favour large dipoles more than r²SCAN's do, so it probably exaggerates differences between layers. The slab's free faces can set its gap. The melt's height is fixed by an assumed volume for each oxide, which the added thickness mostly repeats.", "note": "This is one small glass. Its step scatters from glass to glass by 0.6 to 1.2 V, depending on the layer, so only the mean of many is a prediction. A state's shares are as the DFT code divides it among the atoms, and another division would give other shares.", "zero_of_the_shifts": "The blank only adds HfO₂ to HfO₂, which should shift nothing, yet its vacuum step lies 0.41 ± 0.05 V from that of the stack with no layer, for an unknown cause. So the zero of these shifts is unsure by about that much, and those from the blank were mostly more negative than the measured ones. This layer's mean shift is negative from the blank and positive from the stack with no layer, so the calculation doesn't show which way it moves a threshold.", "threshold_shift_of_all_cells_V": {"mean": -0.16, "standard_error": 0.068, "cells": 128, "mean_from_the_stack_with_no_layer": 0.25}, "r2SCAN": {"vacuum_step_hafnia_less_silica_eV": -0.778, "slab_gap_eV": 2.737, "highest_filled_state_shares": {"Si": 0.0, "O": 0.94, "Hf": 0.05, "Zr": 0.01, "W": 0.01}, "lowest_empty_state_shares": {"Si": 0.02, "O": 0.38, "Hf": 0.06, "Zr": 0.01, "W": 0.53}, "threshold_shift_V": -1.074, "largest_force_left_eV_per_angstrom": 0.154, "dopants": {"W": {"effective_coordination_number": 4.42, "oxygen_bond_angstrom": 1.823, "share_of_its_oxygens_on_Si": 0.14, "share_of_its_oxygens_on_Hf": 0.68}, "Zr": {"effective_coordination_number": 5.53, "oxygen_bond_angstrom": 2.076, "share_of_its_oxygens_on_Si": 0.03, "share_of_its_oxygens_on_Hf": 0.79}}, "Si_O_Si_bridges": 45, "oxygens_on_one_Si": 6, "O_O_bonds": 0}, "structure_from_the_learned_potentials": {"cell_angstrom": [10.5, 10.5, 32.0], "elements": "Si O O O O O O Si O Si O O Si O Si Si O O O O O O O Si O Si Si Si O Si O O Si O Si O O O Si Si O O O O O O Si Si O O O O O O Si Si O O O O O Si Si O O O O Si O Si O Si Hf O O Hf O O Hf Hf Hf O O Hf O O Hf O O O O O O Hf Hf O O Hf O O O O O O O O Hf O O Hf O O Hf Hf O O Hf O O O O O O Hf O Hf O O O Hf O O O Hf Hf Hf Hf O O O O O Hf Hf O O Zr O O W W O O O W O O O O O O Zr O O O O O O O O O O O Zr O O O Zr O W Zr W O W O Zr", "tags": "111010101010111010011001010101100011111010010110000111001101001101000001211112221112221121212212111211121112221221221211222121111212212121212222111111111111111111111111111111111111111111", "positions_angstrom": [[7.113, 4.116, 11.96], [2.255, 10.302, 11.378], [10.212, 5.957, 13.808], [4.388, 4.452, 6.206], [9.084, 4.786, 15.959], [7.135, 4.186, 6.139], [2.283, 2.482, 11.897], [8.097, 5.47, 6.515], [6.686, 10.449, 12.319], [2.338, 1.19, 5.95], [6.357, 1.223, 9.955], [5.652, 2.505, 7.584], [5.587, 7.334, 9.75], [7.042, 6.633, 9.908], [9.743, 5.146, 12.505], [0.326, 8.301, 8.576], [9.202, 6.175, 18.303], [5.387, 7.601, 8.184], [7.51, 8.94, 7.117], [8.109, 8.386, 11.871], [2.564, 7.6, 11.679], [2.685, 3.723, 7.918], [7.8, 0.941, 7.708], [1.444, 3.591, 11.048], [9.202, 10.196, 5.562], [6.013, 1.212, 11.54], [0.176, 9.542, 5.893], [10.184, 5.918, 15.428], [9.549, 5.746, 5.814], [3.036, 1.206, 11.224], [9.495, 6.25, 11.355], [5.148, 8.707, 5.922], [6.307, 1.23, 8.355], [0.181, 9.492, 7.507], [1.67, 8.83, 11.116], [6.418, 2.672, 12.088], [9.507, 8.169, 9.527], [4.367, 6.395, 10.232], [7.347, 5.202, 9.225], [5.132, 10.328, 6.178], [8.436, 4.236, 12.954], [1.743, 5.409, 5.978], [5.978, 4.854, 8.42], [2.238, 4.984, 10.739], [0.517, 6.892, 7.785], [3.332, 1.64, 9.671], [3.186, 6.16, 11.288], [0.481, 6.482, 6.211], [0.49, 7.967, 5.426], [2.345, 2.781, 5.493], [3.814, 0.568, 5.633], [5.674, 8.622, 10.741], [1.605, 8.609, 9.507], [0.163, 4.005, 11.88], [2.765, 4.144, 6.348], [6.256, 7.944, 6.853], [7.664, 4.171, 10.422], [5.926, 7.898, 13.282], [8.501, 5.274, 8.09], [1.548, 8.894, 15.772], [6.557, 0.323, 5.515], [7.849, 10.387, 6.446], [6.593, 8.845, 12.073], [0.2, 8.621, 11.754], [1.267, 0.123, 5.321], [1.06, 2.841, 9.649], [5.297, 0.058, 7.804], [2.272, 2.344, 8.664], [1.971, 1.234, 7.534], [5.749, 4.013, 7.03], [7.004, 6.656, 6.235], [9.418, 7.857, 11.122], [10.03, 2.296, 26.244], [1.459, 0.544, 22.904], [7.204, 3.997, 23.038], [1.027, 5.843, 22.485], [7.153, 0.607, 22.896], [3.632, 4.044, 26.67], [2.19, 7.543, 25.149], [4.781, 5.793, 26.237], [0.408, 2.276, 19.287], [4.799, 7.522, 22.589], [6.503, 3.851, 18.99], [10.028, 5.795, 26.252], [6.03, 5.794, 24.652], [6.072, 0.543, 26.618], [0.686, 2.416, 22.6], [2.074, 3.968, 23.016], [8.88, 7.546, 26.679], [5.795, 5.067, 14.907], [8.884, 0.552, 26.679], [3.127, 8.559, 18.435], [8.881, 4.044, 26.674], [4.779, 9.29, 26.242], [0.749, 9.154, 22.5], [0.78, 9.288, 24.667], [1.594, 2.758, 20.822], [1.631, 3.512, 15.871], [10.177, 7.222, 21.934], [0.823, 4.046, 26.617], [7.353, 7.525, 23.035], [8.987, 8.48, 19.322], [9.408, 9.63, 21.842], [3.308, 9.292, 24.855], [4.254, 9.794, 20.782], [9.541, 1.962, 21.557], [5.536, 2.056, 19.256], [8.559, 2.296, 24.855], [0.824, 0.545, 26.617], [7.445, 7.545, 25.145], [6.965, 2.302, 20.974], [3.632, 7.543, 26.669], [10.031, 9.294, 26.254], [5.93, 5.943, 22.5], [8.558, 9.297, 24.868], [3.304, 5.794, 24.854], [8.403, 0.592, 17.507], [0.787, 2.294, 24.661], [1.885, 0.761, 19.118], [4.583, 0.564, 23.049], [0.778, 5.798, 24.665], [3.311, 2.292, 24.86], [6.073, 4.05, 26.617], [5.642, 2.173, 22.612], [3.633, 0.541, 26.673], [5.531, 9.388, 22.551], [4.035, 3.785, 18.986], [6.763, 10.176, 16.542], [7.024, 0.677, 19.036], [7.446, 0.546, 25.151], [1.931, 7.581, 23.089], [8.557, 5.796, 24.864], [6.072, 7.54, 26.613], [8.381, 7.796, 21.292], [7.443, 4.046, 25.145], [2.75, 7.535, 16.654], [4.779, 2.293, 26.25], [2.141, 5.582, 20.892], [6.033, 2.3, 24.667], [3.825, 6.071, 17.629], [0.822, 7.546, 26.627], [6.033, 9.289, 24.66], [2.194, 4.043, 25.144], [2.195, 0.542, 25.146], [5.516, 2.176, 17.08], [1.676, 1.257, 15.945], [8.414, 3.914, 21.405], [0.943, 3.219, 17.699], [4.567, 0.924, 15.055], [5.104, 6.258, 13.793], [5.026, 0.095, 16.595], [9.532, 0.826, 19.156], [8.343, 2.598, 17.104], [6.198, 5.364, 12.359], [5.101, 5.31, 18.658], [1.225, 5.649, 15.941], [7.615, 5.84, 21.082], [9.823, 9.592, 17.066], [4.404, 2.128, 20.891], [7.033, 2.531, 14.527], [4.234, 9.039, 16.331], [3.262, 3.985, 21.051], [0.266, 3.226, 14.532], [3.727, 5.611, 12.737], [5.059, 5.992, 20.278], [3.917, 6.944, 14.956], [9.306, 3.73, 19.498], [4.748, 4.22, 22.409], [0.578, 10.466, 13.766], [1.046, 7.473, 18.058], [4.462, 1.027, 11.908], [1.627, 9.098, 20.684], [4.362, 0.407, 18.314], [8.127, 0.494, 20.921], [6.932, 9.254, 21.034], [3.438, 3.657, 15.194], [6.54, 5.84, 17.666], [8.867, 2.86, 15.067], [10.07, 4.32, 22.431], [9.853, 7.812, 17.856], [5.245, 2.889, 15.278], [2.899, 9.837, 19.642], [9.388, 0.928, 15.591], [0.586, 10.446, 15.459], [9.596, 7.316, 16.005], [8.202, 4.481, 17.956]]}, "structure_after_r2SCAN": {"cell_angstrom": [10.5, 10.5, 32.0], "elements": "Si O O O O O O Si O Si O O Si O Si Si O O O O O O O Si O Si Si Si O Si O O Si O Si O O O Si Si O O O O O O Si Si O O O O O O Si Si O O O O O Si Si O O O O Si O Si O Si Hf O O Hf O O Hf Hf Hf O O Hf O O Hf O O O O O O Hf Hf O O Hf O O O O O O O O Hf O O Hf O O Hf Hf O O Hf O O O O O O Hf O Hf O O O Hf O O O Hf Hf Hf Hf O O O O O Hf Hf O O Zr O O W W O O O W O O O O O O Zr O O O O O O O O O O O Zr O O O Zr O W Zr W O W O Zr", "tags": "111010101010111010011001010101100011111010010110000111001101001101000001211112221112221121212212111211121112221221221211222121111212212121212222111111111111111111111111111111111111111111", "positions_angstrom": [[7.279, 4.141, 11.978], [2.564, 10.199, 11.346], [10.514, 5.917, 13.95], [4.388, 4.452, 6.206], [9.652, 4.716, 16.176], [7.135, 4.186, 6.139], [2.238, 2.324, 11.922], [8.097, 5.47, 6.515], [6.74, 10.464, 12.303], [2.338, 1.19, 5.95], [6.404, 1.288, 9.956], [5.652, 2.505, 7.584], [5.62, 7.348, 9.757], [7.066, 6.627, 9.91], [9.94, 5.254, 12.594], [0.326, 8.301, 8.576], [10.548, 5.939, 18.494], [5.387, 7.601, 8.184], [7.51, 8.94, 7.117], [8.203, 8.425, 11.862], [2.457, 7.5, 11.663], [2.685, 3.723, 7.918], [7.8, 0.941, 7.708], [1.524, 3.539, 11.118], [9.202, 10.196, 5.562], [6.146, 1.284, 11.566], [0.176, 9.542, 5.893], [10.76, 5.794, 15.555], [9.549, 5.746, 5.814], [3.153, 1.192, 11.214], [9.792, 6.399, 11.465], [5.148, 8.707, 5.922], [6.307, 1.23, 8.355], [0.181, 9.492, 7.507], [1.759, 8.835, 11.081], [6.749, 2.629, 12.212], [9.526, 8.179, 9.533], [4.419, 6.447, 10.33], [7.353, 5.196, 9.225], [5.132, 10.328, 6.178], [8.543, 4.508, 12.923], [1.743, 5.409, 5.978], [5.978, 4.854, 8.42], [2.493, 4.832, 10.914], [0.517, 6.892, 7.785], [3.361, 1.655, 9.655], [3.281, 6.138, 11.422], [0.481, 6.482, 6.211], [0.49, 7.967, 5.426], [2.345, 2.781, 5.493], [3.814, 0.568, 5.633], [5.767, 8.668, 10.701], [1.632, 8.617, 9.472], [0.278, 4.049, 11.947], [2.765, 4.144, 6.348], [6.256, 7.944, 6.853], [7.718, 4.172, 10.405], [6.094, 7.897, 13.235], [8.501, 5.274, 8.09], [2.537, 8.934, 16.145], [6.557, 0.323, 5.515], [7.849, 10.387, 6.446], [6.687, 8.876, 12.028], [0.262, 8.879, 11.691], [1.267, 0.123, 5.321], [1.1, 2.871, 9.68], [5.297, 0.058, 7.804], [2.272, 2.344, 8.664], [1.971, 1.234, 7.534], [5.749, 4.013, 7.03], [7.004, 6.656, 6.235], [9.545, 7.964, 11.145], [11.119, 2.477, 26.603], [2.516, 0.718, 23.236], [8.282, 4.162, 23.397], [2.101, 6.027, 22.852], [8.226, 0.77, 23.256], [4.721, 4.226, 27.029], [3.279, 7.725, 25.508], [5.87, 5.974, 26.596], [1.464, 2.349, 19.554], [5.898, 7.699, 22.959], [7.489, 3.949, 19.268], [11.118, 5.976, 26.611], [7.119, 5.975, 25.011], [7.161, 0.724, 26.977], [1.761, 2.59, 22.932], [3.162, 4.136, 23.357], [9.97, 7.728, 27.038], [6.329, 5.19, 14.923], [9.973, 0.733, 27.037], [4.256, 8.665, 18.887], [9.971, 4.225, 27.033], [5.868, 9.472, 26.601], [1.797, 9.319, 22.878], [1.869, 9.47, 25.026], [2.595, 2.972, 21.104], [2.304, 3.37, 15.875], [11.241, 7.397, 22.334], [1.912, 4.228, 26.976], [8.449, 7.686, 23.382], [10.007, 8.262, 19.553], [10.491, 9.773, 22.098], [4.397, 9.473, 25.214], [5.373, 9.986, 21.161], [10.559, 2.109, 22.009], [6.51, 2.182, 19.608], [9.648, 2.478, 25.214], [1.913, 0.727, 26.976], [8.534, 7.727, 25.504], [7.975, 2.479, 21.321], [4.721, 7.725, 27.028], [11.12, 9.476, 26.613], [7.013, 6.114, 22.858], [9.648, 9.479, 25.227], [4.393, 5.975, 25.212], [9.42, 0.545, 17.934], [1.876, 2.476, 25.02], [2.963, 0.876, 19.499], [5.677, 0.736, 23.42], [1.867, 5.98, 25.024], [4.4, 2.474, 25.219], [7.162, 4.232, 26.976], [6.688, 2.362, 22.975], [4.722, 0.723, 27.032], [6.638, 9.56, 22.925], [5.076, 3.999, 19.376], [7.718, 10.4, 16.865], [8.036, 0.8, 19.424], [8.536, 0.728, 25.509], [3.006, 7.761, 23.452], [9.646, 5.978, 25.223], [7.161, 7.721, 26.972], [9.459, 7.933, 21.626], [8.532, 4.228, 25.504], [3.873, 7.761, 17.076], [5.868, 2.475, 26.608], [3.192, 5.777, 21.244], [7.122, 2.481, 25.026], [5.012, 6.216, 17.863], [1.912, 7.727, 26.986], [7.122, 9.471, 25.019], [3.283, 4.224, 25.503], [3.285, 0.724, 25.505], [6.331, 2.374, 17.363], [2.431, 1.188, 15.848], [9.493, 4.05, 21.781], [1.812, 3.061, 17.797], [5.473, 1.064, 15.362], [5.383, 6.273, 13.851], [5.993, 0.315, 16.916], [10.599, 0.874, 19.532], [9.245, 2.525, 17.482], [6.178, 5.259, 12.335], [6.211, 5.49, 19.018], [1.759, 5.339, 15.918], [8.691, 5.969, 21.423], [10.796, 9.501, 17.384], [5.415, 2.291, 21.254], [7.739, 2.62, 14.726], [5.265, 9.202, 16.66], [4.301, 4.179, 21.398], [0.79, 3.089, 14.635], [3.832, 5.822, 12.936], [6.108, 6.202, 20.621], [4.456, 7.0, 15.204], [10.307, 3.711, 19.834], [5.821, 4.402, 22.748], [1.141, 9.958, 14.044], [2.144, 7.482, 18.289], [4.585, 1.245, 11.912], [2.736, 9.227, 21.094], [5.386, 0.548, 18.675], [9.162, 0.671, 21.309], [8.028, 9.402, 21.382], [4.116, 3.577, 15.188], [7.745, 6.037, 18.177], [9.547, 2.69, 15.418], [11.154, 4.496, 22.769], [10.909, 7.656, 18.091], [5.996, 3.09, 15.523], [3.992, 9.973, 20.058], [10.196, 0.806, 15.939], [1.36, 10.276, 15.699], [10.438, 7.239, 16.27], [9.226, 4.453, 18.274]]}, "run_times": ["melt and quench of 2 cells with the learned potential PET-MAD, 64 runs (186 atoms): 4,592 to 6,851 s each on 4 vCPUs (AMD EPYC).", "r²SCAN relaxation, 128 runs (186 atoms): 148 to 1,033 s each on 16 vCPUs (AMD EPYC, Intel Xeon).", "HSE06 single point, 4 runs (186 atoms): 611 to 1,264 s each on 16 vCPUs (AMD EPYC, Intel Xeon)."]}